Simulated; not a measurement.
{"formula": "BaSrGa2Si2", "space_group": "P6_3/mmc", "property": "plasma frequency and Fermi velocity", "method": {"name": "r²SCAN", "program": "The DFT code and BoltzTraP2 26.3.1", "known_error": "In our tests on 28 metals, its plasma frequencies missed the measured ones by 13% in the median and were mostly too high, most of all in the magnets Fe and FeSn, at 1.7 and 2.6 times the measured."}, "notes": ["BoltzTraP2 interpolated the bands from 6750 irreducible k-points. The sums over the Fermi surface are at 300 K, without spin–orbit coupling. The plasma frequency is Drude's, unscreened. All electrons are taken to have one mean free path λ, which isn't calculated. Correlations that make electrons heavier are left out."], "values": {"plasma_frequency_eV": 3.58, "rms_fermi_velocity_1e5_m_per_s": 5.79, "resistivity_times_mean_free_path_1e-16_ohm_m2": 22.6, "lowest_plasma_frequency_eV": 2.38, "highest_plasma_frequency_eV": 4.05, "resistivity_times_mean_free_path_along_best_axis_1e-16_ohm_m2": 17.8, "resistivity_times_mean_free_path_along_worst_axis_1e-16_ohm_m2": 48.3}, "structure": {"cell": {"a": 4.202, "c": 19.836}, "sites": [["Ba", "2a", 0, 0, 0], ["Sr", "2b", 0, 0, 0.25], ["Ga", "4f", "1/3", "2/3", 0.1325], ["Si", "4f", "1/3", "2/3", 0.6287]], "relaxed_in": "r²SCAN", "starting_structure": "a calculated one from the Open Quantum Materials Database"}, "ground_state": {"method": "r²SCAN", "program": "dft", "energy_above_hull_meV_per_atom": 1, "magnetic_order": "none"}, "notes_on_the_results": {"notes": ["The plasma frequency is 4.05 eV in the ab plane and 2.38 along c, with a root mean square of 3.58. On their own k-mesh, these sums have 0.37 states per eV and atom at the Fermi level.", "The resistivity times λ is 17.8 × 10⁻¹⁶ Ω m² in the ab plane and 48.3 along c, with a harmonic mean of 22.6."]}, "run_times": {"this_property": ["r²SCAN single point with band energies (12 atoms, 200 k-points, bands at 32 k-points): 18 s on 4 vCPUs (AMD EPYC).", "r²SCAN single point with band energies, 15 runs (12 atoms, 200 k-points): from 11 s (bands at 90 k-points) to 73 s (bands at 2,250 k-points) on 16 vCPUs (AMD EPYC), summing to 8.4 min.", "BoltzTraP2, band interpolation and Boltzmann transport, 6 runs (12 atoms, 6 bands): from 3 s (32 irreducible k-points) to 55 s (2,387 irreducible k-points) on 4 vCPUs (AMD EPYC), summing to 82 s.", "BoltzTraP2, band interpolation and Boltzmann transport (12 atoms, 6 bands, 6,750 irreducible k-points): 5.2 min on 32 vCPUs (AMD EPYC).", "Together these used 5.1 vCPU-hours."]}}